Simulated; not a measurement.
{"formula": "Sm(OH)2Cl", "space_group": "Pnma", "property": "dielectric response", "method": {"name": "r²SCAN perturbation theory, at 0 K", "program": "our DFT code", "known_error": "In our tests against measurements, in r²SCAN, electronic permittivities of main-group and closed-shell compounds were typically 4% too high (65 crystals), and static ones under 20 were 4% off (85, mostly measured at room temperature); in oxides with 4f in the core, three electronic ones were within 7% and four static ones under 30 were 1 to 22% off, but no tested crystal was molecular or hydrogen-bonded."}, "notes": ["Harmonic stretches of bonds to H lie several per cent above the real ones.", "Any group that turns in the real crystal, and would add to the static permittivity, is held here in one orientation.", "The indices and the reflectance, at normal incidence, hold well below the gap and above the vibrations, and the polarisability is by Clausius and Mossotti's relation. A single permittivity is a mean over directions, and the single index and the reflectance follow from the mean electronic permittivity. The principal indices are listed lowest first, and the birefringence is their spread.", "Tensors have x along a and y in the plane of a and b, and a Born tensor is that of the atom at its site's listed position, with a row for each direction of the field. An element's sites are numbered in the structure's order.", "The listed frequencies are harmonic, at Γ and transverse, with each degenerate set given once. Stability away from Γ wasn't calculated.", "The remaining notes are on the crystal's structure and ground state.", "Sm is calculated as trivalent, with its 4f electrons held in the core, so their moment and levels are left out. Its PAW file is pslibrary's, regenerated with an added f projector that was set by agreement with VASP.", "Sm's empty 4f level may really lie below the conduction band, and narrow the gap.", "The gap in r²SCAN is usually too narrow, unless a real 4f level lies inside it."], "structure": {"cell": {"a": 12.663, "b": 3.752, "c": 6.263}, "sites": [["Sm", "4c", 0.0609, 0.25, 0.2483], ["O", "4c", 0.0444, 0.25, 0.6332], ["O", "4c", 0.4184, 0.25, 0.5003], ["H", "4c", 0.1136, 0.25, 0.6988], ["H", "4c", 0.3475, 0.25, 0.4432], ["Cl", "4c", 0.2809, 0.25, 0.9092]], "relaxed_in": "r²SCAN", "starting_structure": "a measured one from the Crystallography Open Database"}, "values": {"static_permittivity": 10.1, "electronic_permittivity": 3.35, "ionic_permittivity": 6.78, "refractive_index": 1.83, "principal_refractive_indices": [1.808, 1.826, 1.853], "birefringence": 0.045, "reflectance_below_the_gap": 0.086, "electronic_polarisability_Å3_per_formula_unit": 7.8, "static_permittivity_tensor": [[8.81, 0, 0], [0, 11.4, 0], [0, 0, 10.1]], "electronic_permittivity_tensor": [[3.34, 0, 0], [0, 3.43, 0], [0, 0, 3.27]], "born_charges_e": [{"site": "Sm", "mean": 3.81, "tensor": [[3.49, 0, 0.09], [0, 4.1, 0], [-0.02, 0, 3.84]]}, {"site": "O1", "mean": -1.72, "tensor": [[-1.5, 0, 0.25], [0, -1.88, 0], [0.33, 0, -1.77]]}, {"site": "O2", "mean": -1.74, "tensor": [[-1.6, 0, 0.28], [0, -1.78, 0], [0.24, 0, -1.85]]}, {"site": "H1", "mean": 0.47, "tensor": [[0.59, 0, 0.14], [0, 0.36, 0], [0.09, 0, 0.45]]}, {"site": "H2", "mean": 0.46, "tensor": [[0.54, 0, 0.03], [0, 0.55, 0], [0.06, 0, 0.31]]}, {"site": "Cl", "mean": -1.28, "tensor": [[-1.52, 0, 0.27], [0, -1.35, 0], [0.27, 0, -0.98]]}], "infrared_active_frequencies_cm-1": [29, 72, 98, 137, 142, 179, 182, 273, 285, 287, 299, 331, 334, 380, 397, 448, 465, 574, 717, 728, 733, 776, 790, 3687, 3688, 3719, 3722], "permittivity_that_each_adds": [0.38, 0.32, 0.82, 1.4, 0.33, 0.91, 0.24, 0.87, 0.52, 0.0, 0.0, 0.24, 0.0, 0.1, 0.0, 0.06, 0.0, 0.4, 0.14, 0.0, 0.0, 0.02, 0.0, 0.0, 0.0, 0.01, 0.0], "other_optical_frequencies_cm-1": [49, 87, 98, 106, 107, 109, 139, 145, 145, 150, 165, 170, 186, 223, 272, 289, 291, 302, 322, 323, 338, 339, 364, 365, 388, 389, 411, 413, 575, 594, 595, 718, 722, 735, 737, 741, 803, 805, 3686, 3691, 3721, 3733], "highest_polar_longitudinal_frequency_cm-1": 3734}, "ground_state": {"method": "r²SCAN", "program": "our DFT code", "energy_above_hull_meV_per_atom": 0, "magnetic_order_without_4f_moments": "none"}, "notes_on_the_results": {"notes": ["Of the 6.78 that the ions add to the mean permittivity, 1.40 comes from the vibration at 137 cm⁻¹ (kinetic energy 82% Cl and 17% Sm), 0.91 from that at 179 cm⁻¹ (77% Cl and 17% Sm) and 0.87 from that at 273 cm⁻¹ (80% O and 15% Sm). The lowest vibration that adds 0.1 or more is at 29 cm⁻¹ (80% Sm and 15% O), and adds 0.38. The polar vibrations' mean frequency, weighted by what each adds and taken over inverse squares, is 95 cm⁻¹.", "The lowest optical vibration's kinetic energy is 80% Sm and 15% O, and the highest one's 94% H.", "The structure's symmetry forbids piezoelectricity."]}, "run_times": {"this_property": ["Our DFT code, r²SCAN DFPT Γ-point phonons, permittivity and Born charges with their ground state (24 atoms, 30 k-points, 96-point k-mesh for the field's response in a reduced basis): 5.6 min on 16 vCPUs (AMD EPYC)."]}}